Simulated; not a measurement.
{"material": "amorphous Zr₀.₉Hf₀.₁O₁.₇₁N₀.₁₉ on AlGaAs₂", "family": "amorphous insulators on silicon, germanium and other cubic channels", "design": {"channel": "AlGaAs2", "host": "Zr", "guest": "Hf", "share": 0.1, "nitrogen": 0.1}, "what": "one cell of amorphous Zr₀.₉Hf₀.₁O₁.₇₁N₀.₁₉", "formula": "Hf3Zr31N6O59", "method": "Quenched from the melt with the learned potential PET-MAD, which also gave the vibrations, and relaxed with its cell in r²SCAN (our DFT code). The gap with vibrations is from one snapshot, so its difference from the gap at rest is noisy. A gap is at Γ. It passes over one filled level for every 20 anions, and up to as many empty ones that are spread over fewer than ten atoms. The optical permittivity is from r²SCAN in VASP.", "check_against_measurements": {"summary": "This method failed its check, against internal photoemission from one group on 12 channels and photoemission from seven groups on silicon. Between channels, a change in the insulator's conduction edge over the channel's valence edge was 0.68 eV off (root mean square), where 0.5 was allowed and predicting no change gives 0.70. A change of insulator was 0.69 eV off for electrons, against 0.64, and 0.87 for holes, against 0.92. Without silica, both were about twice as far off as predicting no change. Against internal photoemission, the conduction edges of insulators other than silica lay 0.5 eV too low on silicon, on average, and 0.5 eV too high on germanium. Barriers for holes were 0.7 eV too high on average, and Al₂O₃'s and HfO₂'s on silicon 0.9 to 2.3 eV too high. Nine of the alloy channels weren't compared, SiGe among them. The channel's gap, which the barrier for electrons subtracts, is unchecked, as are the density, the permittivity and the bonds.", "properties": {}}, "caveats": ["By our own rule, a cell is partly crystallised if its cations' strongest Bragg peak is over half a perfect crystal's. Glassy ones have 0.15 to 0.4 of it, and some lie between.", "The hybrid's gaps of these glasses can miss those of real films by about 2 eV either way. Silica's is 9.9 eV against a measured 8.9 (Afanas'ev and Stesmans, 2000)."], "quench_ps": 13.8, "partly_crystallised": false, "density_g_cm3": 5.393, "optical_permittivity_zz": 4.554, "gap_ev": {"r2scan": 3.857, "hse06": 4.751, "dielectric_dependent_pbe0": 5.254, "dielectric_dependent_pbe0_with_vibrations": 5.12}, "cations": {"Hf": {"anions_around": 5.667, "median_bond_angstrom": 2.048}, "Zr": {"anions_around": 6.194, "median_bond_angstrom": 2.121}}, "largest_force_left_ev_angstrom": 0.041, "structure_from_learned_potential": {"lattice_angstrom": [[11.047, 0.0, 0.0], [0.0, 11.047, 0.0], [0.0, 0.0, 11.047]], "sites_fractional": [["O", 0.506, 0.3081, 0.188], ["Zr", 0.5838, 0.1706, 0.0824], ["Zr", 0.3668, 0.6878, 0.8812], ["O", 0.2315, 0.6971, 0.3115], ["O", 0.9254, 0.9005, 0.8965], ["O", 0.7041, 0.0633, 0.1791], ["O", 0.0099, 0.8302, 0.2071], ["Zr", 0.0557, 0.0371, 0.9076], ["O", 0.7389, 0.3069, 0.0902], ["O", 0.6246, 0.0563, 0.7096], ["Zr", 0.085, 0.0329, 0.1888], ["O", 0.6871, 0.6455, 0.2695], ["O", 0.0111, 0.3916, 0.3246], ["O", 0.5308, 0.0093, 0.9795], ["N", 0.2268, 0.3761, 0.7363], ["Zr", 0.9866, 0.5475, 0.0039], ["O", 0.2779, 0.3311, 0.0436], ["O", 0.7006, 0.8618, 0.8633], ["Zr", 0.8495, 0.7801, 0.556], ["O", 0.802, 0.8722, 0.3785], ["O", 0.503, 0.5041, 0.4872], ["Zr", 0.0928, 0.2506, 0.6939], ["O", 0.309, 0.759, 0.0443], ["O", 0.5359, 0.7339, 0.9838], ["Zr", 0.8448, 0.7479, 0.2535], ["O", 0.1687, 0.8809, 0.4655], ["O", 0.5921, 0.5288, 0.0793], ["N", 0.9386, 0.0846, 0.0564], ["Zr", 0.3596, 0.9451, 0.0636], ["O", 0.037, 0.7095, 0.6218], ["Zr", 0.6239, 0.3644, 0.4661], ["Zr", 0.8331, 0.4866, 0.7359], ["O", 0.1868, 0.1091, 0.6049], ["O", 0.8875, 0.5852, 0.1564], ["O", 0.962, 0.0505, 0.3427], ["O", 0.302, 0.4029, 0.2782], ["O", 0.9767, 0.1951, 0.825], ["Zr", 0.6739, 0.6782, 0.8651], ["O", 0.8032, 0.5563, 0.9311], ["O", 0.4166, 0.1611, 0.7584], ["O", 0.4205, 0.1003, 0.155], ["Zr", 0.6216, 0.2202, 0.7936], ["Zr", 0.3475, 0.5587, 0.3889], ["O", 0.7714, 0.2157, 0.4318], ["O", 0.4193, 0.9562, 0.6326], ["Zr", 0.132, 0.3595, 0.194], ["Zr", 0.3278, 0.2962, 0.8685], ["O", 0.4177, 0.7262, 0.464], ["Zr", 0.0225, 0.7652, 0.8025], ["Zr", 0.1468, 0.5315, 0.6819], ["O", 0.5147, 0.283, 0.9355], ["Zr", 0.5443, 0.6609, 0.5942], ["O", 0.7765, 0.3306, 0.8157], ["O", 0.2379, 0.9141, 0.2284], ["Zr", 0.4199, 0.4483, 0.1031], ["Zr", 0.7389, 0.4758, 0.1682], ["O", 0.0039, 0.5485, 0.8163], ["N", 0.1808, 0.9948, 0.0293], ["O", 0.6734, 0.7648, 0.5529], ["O", 0.9275, 0.6772, 0.4155], ["Zr", 0.347, 0.8777, 0.3722], ["Zr", 0.5375, 0.9245, 0.8046], ["O", 0.7214, 0.1266, 0.9341], ["Zr", 0.8708, 0.244, 0.9767], ["N", 0.2054, 0.557, 0.507], ["Hf", 0.283, 0.019, 0.7352], ["O", 0.9989, 0.3642, 0.0459], ["Zr", 0.9048, 0.3442, 0.4601], ["Zr", 0.5083, 0.1033, 0.5512], ["O", 0.741, 0.4147, 0.3338], ["Hf", 0.5584, 0.7128, 0.1625], ["Zr", 0.3605, 0.2056, 0.2893], ["Zr", 0.158, 0.7394, 0.1403], ["N", 0.1751, 0.1856, 0.2483], ["O", 0.9959, 0.4129, 0.6313], ["O", 0.5968, 0.272, 0.6236], ["O", 0.1251, 0.9209, 0.7686], ["Zr", 0.0503, 0.0271, 0.5005], ["O", 0.6565, 0.5569, 0.7252], ["O", 0.2105, 0.6738, 0.786], ["Zr", 0.1068, 0.7021, 0.4506], ["O", 0.4799, 0.2527, 0.429], ["N", 0.5026, 0.7348, 0.7565], ["O", 0.8414, 0.7054, 0.7358], ["O", 0.0527, 0.7181, 0.9811], ["Hf", 0.7663, 0.0513, 0.3491], ["O", 0.4636, 0.8555, 0.2237], ["O", 0.37, 0.0537, 0.4091], ["O", 0.7777, 0.4408, 0.5612], ["O", 0.1359, 0.5522, 0.1272], ["O", 0.3588, 0.9067, 0.8679], ["O", 0.4251, 0.5954, 0.2179], ["O", 0.9259, 0.9389, 0.5892], ["Zr", 0.7843, 0.9597, 0.0058], ["O", 0.2013, 0.1558, 0.8397], ["O", 0.6194, 0.0224, 0.4467], ["O", 0.7392, 0.8178, 0.1131], ["O", 0.3861, 0.5117, 0.9263], ["O", 0.9928, 0.2021, 0.5398]]}, "structure_after_r2scan": {"lattice_angstrom": [[11.037, -0.095, -0.156], [-0.095, 11.016, -0.029], [-0.156, -0.029, 11.123]], "sites_fractional": [["O", 0.5107, 0.3093, 0.1935], ["Zr", 0.5855, 0.1714, 0.0839], ["Zr", 0.3671, 0.6857, 0.8832], ["O", 0.2315, 0.6967, 0.3138], ["O", 0.9257, 0.8979, 0.8988], ["O", 0.7065, 0.0647, 0.1807], ["O", 0.0129, 0.8287, 0.2057], ["Zr", 0.055, 0.0388, 0.9063], ["O", 0.7434, 0.3075, 0.0912], ["O", 0.6216, 0.057, 0.7123], ["Zr", 0.0843, 0.0299, 0.1866], ["O", 0.69, 0.6457, 0.2685], ["O", 0.0093, 0.3873, 0.3215], ["O", 0.5303, 0.0091, 0.9814], ["N", 0.2242, 0.3784, 0.7369], ["Zr", 0.985, 0.5479, 0.0036], ["O", 0.2796, 0.3262, 0.0466], ["O", 0.6984, 0.8652, 0.8635], ["Zr", 0.8505, 0.7793, 0.5508], ["O", 0.7998, 0.8687, 0.376], ["O", 0.5029, 0.5045, 0.4854], ["Zr", 0.0896, 0.2501, 0.6936], ["O", 0.3109, 0.7574, 0.0441], ["O", 0.5381, 0.7297, 0.9837], ["Zr", 0.8483, 0.7474, 0.2506], ["O", 0.1701, 0.8842, 0.4609], ["O", 0.5911, 0.5265, 0.083], ["N", 0.9414, 0.0859, 0.0543], ["Zr", 0.3603, 0.9459, 0.0623], ["O", 0.0375, 0.7101, 0.6204], ["Zr", 0.623, 0.3649, 0.4679], ["Zr", 0.8298, 0.4881, 0.736], ["O", 0.1857, 0.1101, 0.6064], ["O", 0.8871, 0.5831, 0.1554], ["O", 0.9593, 0.0495, 0.3363], ["O", 0.3023, 0.4006, 0.2794], ["O", 0.9745, 0.1955, 0.8246], ["Zr", 0.6749, 0.6814, 0.863], ["O", 0.8024, 0.5627, 0.929], ["O", 0.4164, 0.1656, 0.7622], ["O", 0.4243, 0.0994, 0.1568], ["Zr", 0.6168, 0.2208, 0.7952], ["Zr", 0.3452, 0.5574, 0.3882], ["O", 0.7709, 0.2144, 0.4319], ["O", 0.4152, 0.959, 0.6363], ["Zr", 0.1292, 0.3579, 0.1949], ["Zr", 0.3278, 0.3017, 0.8719], ["O", 0.4186, 0.7273, 0.4634], ["Zr", 0.0216, 0.7649, 0.8031], ["Zr", 0.1434, 0.5322, 0.6808], ["O", 0.516, 0.2846, 0.9405], ["Zr", 0.5422, 0.6621, 0.5945], ["O", 0.7749, 0.3333, 0.8184], ["O", 0.2407, 0.9101, 0.2225], ["Zr", 0.4212, 0.4458, 0.107], ["Zr", 0.7384, 0.4736, 0.1736], ["O", 0.0019, 0.5471, 0.8175], ["N", 0.1827, 0.9996, 0.0284], ["O", 0.6736, 0.7637, 0.5543], ["O", 0.929, 0.677, 0.4129], ["Zr", 0.3506, 0.8752, 0.3676], ["Zr", 0.5333, 0.9248, 0.8051], ["O", 0.7196, 0.1273, 0.9357], ["Zr", 0.8704, 0.2452, 0.9743], ["N", 0.2073, 0.5602, 0.5097], ["Hf", 0.2814, 0.0225, 0.7371], ["O", 0.0001, 0.3646, 0.0444], ["Zr", 0.9038, 0.3463, 0.4583], ["Zr", 0.5094, 0.101, 0.5499], ["O", 0.7424, 0.4144, 0.3386], ["Hf", 0.5592, 0.7119, 0.1623], ["Zr", 0.3617, 0.2039, 0.2886], ["Zr", 0.1612, 0.7383, 0.1401], ["N", 0.1743, 0.1834, 0.2497], ["O", 0.9941, 0.4128, 0.6309], ["O", 0.5987, 0.27, 0.6237], ["O", 0.122, 0.9226, 0.7694], ["Zr", 0.053, 0.0298, 0.4937], ["O", 0.6549, 0.5584, 0.7238], ["O", 0.2082, 0.673, 0.7898], ["Zr", 0.109, 0.7054, 0.4522], ["O", 0.478, 0.2515, 0.4313], ["N", 0.5004, 0.7346, 0.7574], ["O", 0.8434, 0.708, 0.7329], ["O", 0.0548, 0.717, 0.9817], ["Hf", 0.7646, 0.0488, 0.3507], ["O", 0.4673, 0.8539, 0.2242], ["O", 0.3695, 0.0516, 0.4074], ["O", 0.776, 0.4398, 0.5629], ["O", 0.1365, 0.551, 0.1288], ["O", 0.3562, 0.9048, 0.867], ["O", 0.4255, 0.5954, 0.2193], ["O", 0.9294, 0.9399, 0.5804], ["Zr", 0.7861, 0.9601, 0.0054], ["O", 0.2001, 0.1591, 0.8384], ["O", 0.618, 0.0194, 0.4477], ["O", 0.7418, 0.8186, 0.1115], ["O", 0.3829, 0.5077, 0.9282], ["O", 0.9956, 0.2043, 0.533]]}, "run_times": ["r²SCAN and HSE06 on the channel's crystal in our DFT code (8 atoms): 41 s on 16 vCPUs (AMD EPYC).", "melt, quench and vibrations of the glass with PET-MAD, 6 runs (99 atoms): 1,771 to 2,598 s each on 4 vCPUs (AMD EPYC).", "r²SCAN relaxation of the glass in our DFT code, 6 runs (99 atoms): 144 to 706 s each on 16 vCPUs (AMD EPYC, Intel Xeon).", "levels of the glass in our DFT code, once with HSE06 and twice with dielectric-dependent PBE0, 6 runs (99 atoms): 232 to 446 s each on 16 vCPUs (AMD EPYC, Intel Xeon).", "melt and quench of the insulator on the channel with PET-MAD, 10 runs (227 atoms): 997 to 1,255 s each on 16 vCPUs (AMD EPYC).", "r²SCAN relaxation of the stack in our DFT code, 10 runs (227 atoms): 171 to 513 s each on 16 vCPUs (AMD EPYC, Intel Xeon)."]}